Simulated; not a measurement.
{"formula": "Ba2LaSbO6", "space_group": "R-3", "property": "quasiparticle band gap", "method": {"name": "G₀W₀ from r²SCAN, without phonons or spin–orbit coupling, but for the values that name the coupling", "program": "dft", "known_error": "In our tests on 25 oxides such as SnO₂, CaO and LaAlO₃, G₀W₀ from r²SCAN missed 12 measured band gaps by 0.4 eV on average, either way, and lay 0.3 above 13 edges of absorption."}, "notes": ["r²SCAN puts the empty f levels of La among the d levels and mixes the two, which GW on fixed orbitals can't undo. Where those states form the conduction bottom, the gap can come out too wide. In our tests on eleven such crystals, a start from HSE06 gave from 0.7 eV less to 0.5 more than one from r²SCAN, and 0.2 less in the median, where in other wide gaps it gives 0.2 to 0.5 more.", "For the gap with spin–orbit coupling, each band edge is moved as the coupling moves it in r²SCAN.", "Excitons absorb light below this gap: by some tens of meV in a covalent semiconductor, by up to several tenths of an eV in an oxide, and by 1 to 4 eV where molecular ions or separate groups, such as NO₂⁻ or VO₄³⁻, hold them.", "The DFT code gives the quasiparticle levels, and our own scripts extrapolate them in plane waves and k-points and interpolate them onto a denser mesh of k-points.", "Coordinates of k are in the reciprocal axes of the conventional cell."], "structure": {"cell": {"a": 6.14, "c": 14.852}, "sites": [["Ba", "6c", 0, 0, 0.2517], ["La", "3a", 0, 0, 0], ["Sb", "3b", 0, 0, 0.5], ["O", "18f", 0.031, 0.4669, 0.2441]], "relaxed_in": "r²SCAN", "starting_structure": "a calculated one from the Materials Project"}, "values": {"band_gap_eV": 6.4, "gap_type": "indirect", "valence_top_at": "zone-boundary point k = (0, 0.5, 1)", "conduction_bottom_at": "Γ", "least_direct_gap_eV": 6.52, "least_direct_gap_at": "Γ", "numerical_error_eV": 0.07, "quasiparticle_weight_at_valence_top": 0.77, "quasiparticle_weight_at_conduction_bottom": 0.83, "gap_between_the_same_states_in_r²SCAN_eV": 4.95, "gap_between_the_same_states_with_bare_exchange_eV": 14.5, "band_gap_with_spin_orbit_eV": 6.41, "least_direct_gap_with_spin_orbit_eV": 6.53}, "ground_state": {"method": "r²SCAN", "program": "dft", "energy_above_hull_meV_per_atom": 0, "band_gap_eV": 4.91, "band_gap_with_spin_orbit_eV": 4.92, "magnetic_order": "none"}, "notes_on_the_results": {"notes": ["In r²SCAN the conduction-band bottom lies elsewhere, at the zone-boundary point k = (0, 0.5, 1). G₀W₀ puts the band there 0.28 eV above its own bottom.", "On 50 k-points, with the screening and the empty bands cut off at 100 eV, G₀W₀'s gap is an unconverged 6.15 eV. Extrapolating the mesh, from 16 and 50 points, changes that by −0.01 eV. Extrapolating the basis, by runs with harder PAW files and cutoffs of up to 260 eV on a coarser mesh, and by a remainder that is fitted to higher cutoffs in small cells, changes it by +0.26 eV. An edge lies between the mesh's points, where the correction is interpolated. The numerical error is about ±0.07 eV, mostly from the basis.", "Spin–orbit coupling changes r²SCAN's gap by under 0.02 eV."]}, "run_times": {"this_property": ["G₀W₀@r²SCAN quasiparticle energies with their ground state, 5 runs (10 atoms): from 9 s (4 k-points, 408 bands, 100 eV screening cutoff) to 54 s (4 k-points, 1,583 bands, 260 eV screening cutoff) on 4 vCPUs (Intel Xeon), summing to 2.1 min.", "G₀W₀@r²SCAN quasiparticle energies with their ground state (10 atoms, 50 k-points, 408 bands, 100 eV screening cutoff): 13 s on 16 vCPUs (Intel Xeon).", "r²SCAN single point with band energies (10 atoms, 4×4×4 k-mesh, bands at 10 k-points): 9 s on 4 vCPUs (Intel Xeon).", "r²SCAN+SOC single point with band energies (10 atoms, 4×4×4 k-mesh, with a search for the band edges over many further k-points): 10 s on 16 vCPUs (Intel Xeon).", "Together these used 15 vCPU-minutes."]}}